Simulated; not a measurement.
{"film": "amorphous In–Ga–Zn oxide (In:Ga:Zn = 4:1:1)", "defect": "none", "method": "Plane-wave PAW DFT in VASP 6.6.1, with the potentials In_d, Ga_d_GW, Zn, O and H, at 450 eV, in a periodic amorphous cell of about 72 metal atoms, made self-consistent at the one k-point (¼, ¼, ¼). Each run begins with a rough one in PBEsol, which in a charged cell gives a BRMIX warning, as it starts from neutral atoms. Every run is a single point at a structure that r²SCAN relaxed in our DFT code, in a cell that a learned potential had quenched. r²SCAN and LAK are meta-GGAs, and HSE06 is a screened hybrid. A quadrupole coupling, as NMR sees it, is C_Q = eQV_zz/h, where V_zz is the largest principal value in size of the electric field gradient at the nucleus, with the atoms at rest and no spin. η is that tensor's asymmetry, from 0 to 1, and near 1 the sign of C_Q means little. Q is 2.85783 for ²H, −25.58 for ¹⁷O, 772 for ¹¹⁵In, 107 for ⁷¹Ga and 122 for ⁶⁷Zn, in mb (Pyykkö, Mol. Phys. 116, 1328, 2018), the last good to 8%. The cores are frozen, so their polarisation is left out. Semicore r²SCAN frees the s and p shells under the metals' d shells, with their _sv_GW potentials at 520 eV. In, Ga and Zn count as bonded to O within 2.65, 2.35 and 2.5 Å, and to H within 2.45, 2.2 and 2.25, and H to O within 1.3.", "film's_making": "The film is modelled by 7 cubic, periodic and stoichiometric cells of 174 atoms, with no surface and no hydrogen of their own. A learned potential cooled each from a melt, at 10 K/ps from 1,900 to 700 K, at no pressure. 1 more of this film's cells was dropped for beginning to crystallise. r²SCAN relaxed the cells to zero pressure, though a cube keeps a shear stress of about 1 GPa, and aged them: it put a vacancy (neutral, and +2) or a proton at each O, or a hydride beside each metal atom, relaxed, undid that and relaxed again, and kept any form that was over 0.04 eV lower with no O–O or metal–metal bond. A wider search can still find lower ones. A sputtered or ALD film isn't made so, and its structure may differ.", "known_errors": "Against PySCF's r²SCAN with all electrons in 11 small molecules, the gradients at In, Ga and Zn were on average 10 to 12% too small with the usual potentials, and 2 to 4% with semicore ones, which free the next s and p shells. With either they were about 4% too small at O, and 3% too large at H. In four cells of amorphous InGaZnO₄, semicore potentials raised In's by 10%, Ga's by 9% and Zn's by 4%. No value here is corrected for that. In five defects' cells with the usual potentials, a cutoff of 600 eV or four k-points moved an element's in r²SCAN by under 1% on average. No larger cell was tried, and no second code has repeated a film.", "lab_check": "Against seven measured couplings of Zn, Ga and O in crystalline oxides and hydroxides, r²SCAN's median miss was 20%, which misses our bar of 15%, LAK's 20% and HSE06's 18%. r²SCAN's were 20 to 26% too small at three Ga, 43% at the one Zn, and up to 17% too large at three O. With semicore potentials, which we tried afterwards, its median miss was 18%. We found none at In or H, or in a film.", "summary_of": "Quadrupole couplings", "density_g/cm³": 6.37, "cells": 7, "the mean size of ¹¹⁵In's C_Q over a cell's atoms, in MHz": {"values": 7, "mean": {"r²SCAN": 199, "LAK": 197, "HSE06": 210, "semicore r²SCAN": 216}, "standard_deviation": {"r²SCAN": 10, "LAK": 10, "HSE06": 10, "semicore r²SCAN": 10}, "least": {"r²SCAN": 184, "LAK": 182, "HSE06": 195, "semicore r²SCAN": 199}, "most": {"r²SCAN": 213, "LAK": 211, "HSE06": 225, "semicore r²SCAN": 230}}, "the mean size of ¹⁷O's C_Q over a cell's atoms, in MHz": {"values": 7, "mean": {"r²SCAN": 3.27, "LAK": 3.05, "HSE06": 3.43, "semicore r²SCAN": 3.27}, "standard_deviation": {"r²SCAN": 0.19, "LAK": 0.17, "HSE06": 0.2, "semicore r²SCAN": 0.19}, "least": {"r²SCAN": 2.98, "LAK": 2.8, "HSE06": 3.12, "semicore r²SCAN": 2.97}, "most": {"r²SCAN": 3.58, "LAK": 3.33, "HSE06": 3.76, "semicore r²SCAN": 3.57}}, "the mean size of ⁶⁷Zn's C_Q over a cell's atoms, in MHz": {"values": 7, "mean": {"r²SCAN": 22.2, "LAK": 22.6, "HSE06": 22.8, "semicore r²SCAN": 23.0}, "standard_deviation": {"r²SCAN": 4.1, "LAK": 4.2, "HSE06": 4.0, "semicore r²SCAN": 4.2}, "least": {"r²SCAN": 17.1, "LAK": 17.5, "HSE06": 17.7, "semicore r²SCAN": 17.7}, "most": {"r²SCAN": 30.5, "LAK": 31.0, "HSE06": 30.9, "semicore r²SCAN": 31.6}}, "the mean size of ⁷¹Ga's C_Q over a cell's atoms, in MHz": {"values": 7, "mean": {"r²SCAN": 15.8, "LAK": 15.9, "HSE06": 16.4, "semicore r²SCAN": 17.2}, "standard_deviation": {"r²SCAN": 1.6, "LAK": 1.6, "HSE06": 1.6, "semicore r²SCAN": 1.7}, "least": {"r²SCAN": 13.6, "LAK": 13.6, "HSE06": 14.1, "semicore r²SCAN": 14.9}, "most": {"r²SCAN": 17.9, "LAK": 18.0, "HSE06": 18.6, "semicore r²SCAN": 19.3}}}